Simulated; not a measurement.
{"material": "amorphous SiO₂/largely crystalline HfO₂ with an oxide layer of 75% Gd and 25% Dy", "family": "dipole layers between amorphous silica and largely crystalline hafnia", "design": {"dopant": "Dy", "codopant": "Gd", "share": 75}, "added_cations_1e14_per_cm2": {"Dy": 1.81, "Gd": 5.44}, "method": "Learned potentials made this structure. NEP89 quenched the two films, and PET-MAD relaxed them, and then, with every mass set to 25 u, melted the middle of the stack at 5000 K, held it at 3200 K for 4.5 ps, cooled it to 1400 K in 9 ps and then to 100 K, and relaxed it. r²SCAN in VASP at 420 eV (PAW, Γ point, dipole correction) then relaxed it for up to 12 steps, towards 0.12 eV/Å. Atoms tagged 0 stayed where the potentials put them, and those tagged 2 moved as one body. A threshold shift is the vacuum step of a blank, which is the same stack with a layer of HfO₂, less this stack's. The learned potential is poor for open 4f shells, so it melted Y in place of Dy, and only the DFT relaxation tells the two apart. There Dy is trivalent, with its 4f electrons held in the core, so their levels are left out of the gap. The learned potential is poor for open 4f shells, so it melted Y in place of Gd, and only the DFT relaxation tells the two apart. There Gd is trivalent, with its 4f electrons held in the core, so their levels are left out of the gap. Our DFT code has no PAW file of Eu, Gd or Yb with 4f in the core, so VASP calculated these cells. The undoped ones are our DFT code's.", "check_against_measurements": "This method missed its check: for six elements, differences between mean shifts were 0.32 V off, where 0.25 was allowed and predicting no change gives 0.44. That supports a large change's direction, and not its size. The other quantities are unchecked. Measured with Dy alone, in other stacks: about −0.25 V from a 1 nm cap, of which an unknown share reached the interface (Van Elshocht et al., Journal of Vacuum Science and Technology B 27, 209, 2009). Measured with Gd alone, in other stacks: about −0.35 V from a cap of unknown dose, though +0.11 V without the gate's silicon overlayer (Caraveo-Frescas et al., Applied Physics Letters, 2012).", "limits": "There is no silicon channel, gate metal or fixed charge, and the layer was put at the interface by hand. The potentials have no explicit long-range electrostatics. PET-MAD's energies favour large dipoles more than r²SCAN's do, so it probably exaggerates differences between layers. The slab's free faces can set its gap. The melt's height is fixed by an assumed volume for each oxide, which the added thickness mostly repeats.", "note": "This is one small glass. Its step scatters from glass to glass by 0.6 to 1.2 V, depending on the layer, so only the mean of many is a prediction. A state's shares are of its weight inside VASP's PAW spheres, and another division would give other shares.", "caution": "Some of these results are doubtful; see the notes after them.", "zero_of_the_shifts": "The blank only adds HfO₂ to HfO₂, which should shift nothing, yet its vacuum step lies 0.26 ± 0.05 V from that of the stack with no layer, for an unknown cause. So the zero of these shifts is unsure by about that much, and those from the blank were mostly more negative than the measured ones.", "threshold_shift_of_all_cells_V": {"mean": -0.475, "standard_error": 0.069, "cells": 128, "mean_from_the_stack_with_no_layer": -0.21}, "r2SCAN": {"vacuum_step_hafnia_less_silica_eV": -0.864, "slab_gap_eV": 3.737, "highest_filled_state_shares": {"O": 0.95, "Si": 0.0, "Hf": 0.05, "Gd": 0.0, "Dy": 0.0}, "lowest_empty_state_shares": {"O": 0.25, "Si": 0.04, "Hf": 0.04, "Gd": 0.44, "Dy": 0.23}, "threshold_shift_V": -1.521, "largest_force_left_eV_per_angstrom": 0.125, "dopants": {"Dy": {"effective_coordination_number": 3.98, "oxygen_bond_angstrom": 2.184, "share_of_its_oxygens_on_Si": 0.62, "share_of_its_oxygens_on_Hf": 0.25}, "Gd": {"effective_coordination_number": 5.63, "oxygen_bond_angstrom": 2.307, "share_of_its_oxygens_on_Si": 0.45, "share_of_its_oxygens_on_Hf": 0.68}}, "Si_O_Si_bridges": 40, "oxygens_on_one_Si": 16, "O_O_bonds": 0}, "structure_from_the_learned_potentials": {"cell_angstrom": [10.5, 10.5, 29.0], "elements": "O Si Si Si O O O Si O O O Si Si O Si O Si Si Si O Si O O Si O O O Si Si O O O O O Si O O Si O O Si O O O O Si O O Si O O O O Si O Si O O O Si Si O O Si O O O O O O O O Hf O O Hf O O O O Hf O O Hf Hf O Hf O O O Hf O Hf O O O O O Hf O Hf O O O Hf O O Hf O O Hf Hf O O Hf O O O O Hf Hf O O O O Hf O Hf O O Hf O O O Hf O O O Hf O Hf O O Hf Gd O O O O O Dy O O O Gd O Gd Gd O O Dy Gd Gd O", "tags": "11100011111001000110111001011001110001011000001100101011000001110010000121212211121221122211111221212111221211112122221122111122221211222222112111111111111111111111", "positions_angstrom": [[4.213, 5.535, 15.978], [2.95, 6.09, 15.18], [6.37, 7.44, 9.082], [1.159, 3.825, 5.815], [6.919, 7.622, 5.831], [6.469, 1.469, 6.052], [10.115, 3.944, 9.618], [9.446, 2.651, 10.338], [8.379, 1.641, 13.613], [5.734, 0.768, 9.792], [10.245, 7.969, 12.248], [8.874, 3.632, 6.14], [10.361, 4.846, 8.316], [2.313, 0.753, 15.184], [3.841, 4.795, 5.619], [1.033, 4.197, 7.402], [7.846, 0.888, 6.729], [7.399, 0.759, 9.855], [4.596, 9.986, 9.794], [4.77, 3.497, 5.22], [9.567, 2.677, 13.355], [7.9, 10.086, 10.793], [7.019, 9.662, 13.551], [8.081, 8.376, 6.714], [1.217, 0.791, 8.052], [9.725, 3.15, 11.838], [1.856, 8.238, 7.232], [5.864, 8.967, 14.431], [0.482, 10.489, 9.292], [8.982, 2.022, 6.434], [10.392, 9.069, 8.684], [1.456, 5.624, 15.327], [5.36, 8.565, 9.792], [4.393, 3.533, 17.962], [2.26, 1.358, 6.949], [3.602, 4.779, 7.218], [3.718, 9.927, 8.442], [9.9, 9.863, 16.425], [2.317, 4.683, 5.026], [7.842, 2.296, 10.289], [0.928, 0.783, 14.417], [7.567, 8.204, 8.274], [1.594, 2.268, 5.8], [10.159, 4.002, 5.189], [4.715, 6.122, 5.297], [6.066, 3.047, 6.103], [2.993, 7.824, 14.98], [3.781, 0.079, 11.038], [0.318, 7.854, 7.708], [0.245, 6.421, 8.482], [1.109, 9.858, 10.68], [8.157, 9.908, 6.173], [0.829, 10.094, 13.316], [4.162, 3.597, 8.16], [10.105, 1.237, 9.889], [3.426, 7.664, 13.368], [7.372, 3.883, 5.579], [3.384, 2.216, 7.761], [7.768, 0.681, 8.315], [3.17, 9.232, 7.066], [5.41, 7.195, 6.307], [4.108, 3.685, 9.764], [7.054, 6.825, 10.402], [0.957, 9.055, 12.081], [5.585, 6.609, 7.822], [2.811, 0.039, 6.172], [2.388, 8.221, 12.321], [9.612, 7.793, 6.587], [8.996, 4.578, 7.463], [4.389, 8.449, 6.375], [5.712, 3.369, 7.675], [7.932, 6.649, 13.627], [4.22, 0.006, 23.545], [10.182, 0.654, 15.501], [5.692, 0.007, 22.16], [5.689, 8.744, 18.767], [2.927, 8.763, 23.917], [8.212, 7.005, 21.966], [4.398, 10.253, 18.051], [6.23, 7.808, 15.501], [0.533, 1.775, 18.666], [8.215, 3.506, 21.967], [9.559, 8.832, 20.115], [4.22, 3.506, 23.548], [6.804, 5.259, 22.451], [7.033, 8.695, 20.336], [0.535, 8.716, 18.725], [5.687, 7.007, 22.158], [0.121, 1.756, 23.968], [0.12, 8.757, 23.97], [6.542, 1.187, 14.224], [9.643, 3.212, 17.908], [8.313, 3.579, 19.821], [9.567, 1.713, 19.993], [9.565, 5.239, 19.712], [2.966, 0.007, 21.959], [5.368, 8.755, 23.973], [1.74, 7.108, 18.331], [9.472, 3.506, 23.548], [4.315, 8.786, 20.194], [1.553, 5.26, 22.446], [1.808, 8.772, 20.311], [1.708, 3.395, 18.308], [7.071, 1.777, 20.215], [1.557, 1.758, 22.445], [0.436, 7.009, 22.155], [5.048, 10.198, 15.058], [6.807, 1.756, 22.453], [4.261, 1.754, 19.882], [1.763, 1.738, 20.306], [8.071, 7.146, 16.594], [8.38, 6.933, 19.899], [5.692, 3.507, 22.161], [7.156, 5.285, 20.388], [1.556, 8.759, 22.443], [0.441, 0.008, 22.154], [0.118, 5.258, 23.97], [5.365, 5.258, 23.974], [9.507, 7.345, 18.124], [3.178, 3.554, 19.733], [9.47, 7.007, 23.547], [8.218, 0.0, 21.967], [4.378, 5.288, 19.733], [7.005, 10.305, 18.342], [5.498, 2.313, 13.047], [8.344, 0.008, 19.841], [2.964, 3.509, 21.964], [9.474, 0.004, 23.547], [8.178, 5.259, 23.921], [8.181, 1.759, 23.922], [3.201, 0.053, 19.874], [2.924, 5.262, 23.917], [6.714, 2.052, 15.987], [7.007, 3.781, 18.255], [6.805, 8.757, 22.451], [2.96, 7.016, 21.961], [0.439, 3.509, 22.155], [2.928, 1.759, 23.916], [4.217, 7.008, 23.546], [5.368, 1.756, 23.973], [3.143, 6.956, 19.823], [1.791, 0.039, 18.344], [8.178, 8.756, 23.924], [5.34, 5.267, 17.875], [8.0, 8.221, 11.848], [0.761, 8.977, 16.557], [9.418, 5.734, 16.174], [9.729, 10.464, 17.983], [6.818, 5.363, 16.164], [9.239, 3.992, 14.24], [10.0, 6.009, 14.106], [1.894, 5.262, 20.263], [4.442, 7.223, 18.111], [0.584, 2.19, 13.71], [5.983, 5.918, 14.3], [6.972, 7.03, 18.291], [2.985, 9.717, 16.414], [0.479, 5.278, 18.057], [4.999, 8.079, 13.267], [8.692, 8.937, 15.927], [4.517, 2.116, 11.165], [5.791, 1.764, 18.258], [8.235, 3.625, 16.318], [3.524, 6.013, 13.543]]}, "structure_after_r2SCAN": {"cell_angstrom": [10.5, 10.5, 29.0], "elements": "O Si Si Si O O O Si O O O Si Si O Si O Si Si Si O Si O O Si O O O Si Si O O O O O Si O O Si O O Si O O O O Si O O Si O O O O Si O Si O O O Si Si O O Si O O O O O O O O Hf O O Hf O O O O Hf O O Hf Hf O Hf O O O Hf O Hf O O O O O Hf O Hf O O O Hf O O Hf O O Hf Hf O O Hf O O O O Hf Hf O O O O Hf O Hf O O Hf O O O Hf O O O Hf O Hf O O Hf Gd O O O O O Dy O O O Gd O Gd Gd O O Dy Gd Gd O", "tags": "11100011111001000110111001011001110001011000001100101011000001110010000121212211121221122211111221212111221211112122221122111122221211222222112111111111111111111111", "positions_angstrom": [[4.253, 5.581, 15.869], [2.97, 6.091, 15.082], [6.372, 7.426, 9.074], [1.159, 3.825, 5.815], [6.919, 7.622, 5.831], [6.469, 1.469, 6.052], [10.128, 3.953, 9.609], [9.41, 2.671, 10.297], [8.348, 1.698, 13.582], [5.699, 0.785, 9.791], [10.269, 7.938, 12.178], [8.874, 3.632, 6.14], [10.361, 4.846, 8.316], [2.337, 0.838, 15.108], [3.841, 4.795, 5.619], [1.033, 4.197, 7.402], [7.846, 0.888, 6.729], [7.362, 0.799, 9.84], [4.598, 9.976, 9.793], [4.77, 3.497, 5.22], [9.586, 2.664, 13.277], [7.895, 10.145, 10.78], [7.006, 9.677, 13.439], [8.081, 8.376, 6.714], [1.217, 0.791, 8.052], [9.643, 3.203, 11.783], [1.856, 8.238, 7.232], [5.855, 8.967, 14.31], [0.459, 10.506, 9.284], [8.982, 2.022, 6.434], [10.392, 9.069, 8.684], [1.478, 5.639, 15.29], [5.388, 8.572, 9.778], [4.391, 3.644, 17.824], [2.26, 1.358, 6.949], [3.602, 4.779, 7.218], [3.718, 9.927, 8.442], [9.875, 9.938, 16.299], [2.317, 4.683, 5.026], [7.81, 2.339, 10.225], [0.964, 0.774, 14.322], [7.567, 8.204, 8.274], [1.594, 2.268, 5.8], [10.159, 4.002, 5.189], [4.715, 6.122, 5.297], [6.066, 3.047, 6.103], [2.996, 7.816, 14.84], [3.778, 0.029, 11.049], [0.318, 7.854, 7.708], [0.245, 6.421, 8.482], [1.087, 9.897, 10.677], [8.157, 9.908, 6.173], [0.911, 9.982, 13.334], [4.162, 3.597, 8.16], [10.091, 1.264, 9.864], [3.44, 7.627, 13.236], [7.372, 3.883, 5.579], [3.384, 2.216, 7.761], [7.768, 0.681, 8.315], [3.17, 9.232, 7.066], [5.41, 7.195, 6.307], [4.09, 3.692, 9.759], [7.046, 6.784, 10.381], [0.983, 9.018, 12.036], [5.585, 6.609, 7.822], [2.811, 0.039, 6.172], [2.404, 8.161, 12.176], [9.612, 7.793, 6.587], [8.996, 4.578, 7.463], [4.389, 8.449, 6.375], [5.712, 3.369, 7.675], [7.991, 6.661, 13.597], [4.258, 0.097, 23.367], [10.19, 0.734, 15.382], [5.73, 0.098, 21.982], [5.713, 8.812, 18.63], [2.965, 8.855, 23.739], [8.25, 7.096, 21.787], [4.407, 10.311, 17.93], [6.237, 7.824, 15.379], [0.55, 1.844, 18.541], [8.253, 3.597, 21.789], [9.582, 8.918, 19.965], [4.258, 3.598, 23.369], [6.842, 5.35, 22.273], [7.06, 8.767, 20.173], [0.54, 8.797, 18.582], [5.725, 7.099, 21.98], [0.159, 1.847, 23.79], [0.158, 8.849, 23.792], [6.51, 1.193, 14.131], [9.641, 3.257, 17.804], [8.338, 3.656, 19.663], [9.592, 1.774, 19.862], [9.566, 5.322, 19.525], [3.004, 0.098, 21.781], [5.406, 8.846, 23.795], [1.779, 7.232, 18.166], [9.51, 3.597, 23.37], [4.341, 8.865, 20.049], [1.591, 5.352, 22.268], [1.832, 8.862, 20.149], [1.72, 3.45, 18.167], [7.099, 1.858, 20.046], [1.595, 1.85, 22.266], [0.474, 7.101, 21.977], [5.032, 10.202, 14.924], [6.845, 1.848, 22.275], [4.243, 1.837, 19.719], [1.779, 1.817, 20.153], [8.082, 7.21, 16.436], [8.397, 7.009, 19.729], [5.73, 3.599, 21.982], [7.177, 5.375, 20.211], [1.594, 8.85, 22.265], [0.479, 0.099, 21.976], [0.156, 5.349, 23.792], [5.403, 5.349, 23.795], [9.516, 7.446, 17.96], [3.19, 3.642, 19.573], [9.508, 7.098, 23.369], [8.256, 0.092, 21.789], [4.39, 5.379, 19.589], [7.025, 10.356, 18.197], [5.507, 2.335, 12.945], [8.366, 0.086, 19.687], [3.002, 3.6, 21.785], [9.513, 0.096, 23.368], [8.216, 5.35, 23.743], [8.219, 1.85, 23.744], [3.21, 0.124, 19.719], [2.962, 5.354, 23.739], [6.658, 2.09, 15.85], [7.019, 3.858, 18.116], [6.843, 8.848, 22.272], [2.998, 7.107, 21.783], [0.477, 3.6, 21.977], [2.966, 1.851, 23.738], [4.255, 7.1, 23.368], [5.406, 1.848, 23.795], [3.168, 7.048, 19.664], [1.78, 0.109, 18.206], [8.216, 8.847, 23.745], [5.378, 5.341, 17.766], [8.019, 8.232, 11.796], [0.736, 9.052, 16.412], [9.434, 5.805, 16.029], [9.719, 10.542, 17.849], [6.846, 5.401, 16.042], [9.403, 3.98, 14.194], [10.056, 6.009, 13.997], [1.918, 5.362, 20.085], [4.468, 7.305, 17.966], [0.601, 2.088, 13.464], [6.0, 5.878, 14.161], [6.992, 7.1, 18.131], [3.0, 9.727, 16.302], [0.52, 5.368, 17.871], [5.011, 8.052, 13.149], [8.665, 9.024, 15.785], [4.401, 2.103, 11.158], [5.786, 1.828, 18.1], [8.258, 3.632, 16.181], [3.506, 5.977, 13.432]]}, "notes_on_the_results": {"known_limit": "Where our DFT code holds a lanthanide's 4f shell in the core, it uses pslibrary's PAW files with an added f projector. That projector was set by agreement with VASP, so a repeat in VASP isn't wholly independent. "}, "run_times": ["melt and quench of 2 cells with the learned potential PET-MAD, 64 runs (164 atoms): 1,963 to 4,196 s each on 4 vCPUs (AMD EPYC, Intel Xeon).", "r²SCAN relaxation in VASP, 128 runs (164 atoms): 984 to 3,728 s each on 16 vCPUs (AMD EPYC, Intel Xeon).", "HSE06 single point in VASP, 4 runs (164 atoms): 1,331 to 1,927 s each on 16 vCPUs (AMD EPYC, Intel Xeon)."]}